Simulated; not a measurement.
{"step": "Si2Cl6* → 2 SiCl3*", "face": "NiSi₂(111)", "about": "Part of a network of reactions for the thermal atomic layer deposition of NiSi2 on itself. The slab was cut from the crystal at rev-vdW-DF2's lattice (a = 5.437 Å), and is 10.9 Å thick, with its lowest 50% of atoms held and Si outermost. In rev-vdW-DF2 it had the lowest surface energy of 18 endings of 9 low-index faces that aren't polar, each in its smallest cell, at chemical potentials midway between those of the film's equilibria with its two neighbouring solids. In rev-vdW-DF2's tests of this slab with Cl, CO and an adatom, a finer k-mesh than the energies' moved an energy of adsorption by up to 0.02 eV (2.5%), a wider cell (where the site was the same) by 0.009 eV (1.1%), and more held layers by 0.01 eV (1.2%), where the percentages are of those energies' mean size.", "method": "Plane-wave PAW DFT in our DFT code. rev-vdW-DF2 made the structures and vibrations, from starts that learned potentials proposed, and r²SCAN+rVV10, optB88-vdW and RPBE are single points on those structures. optB88-vdW is close kin to rev-vdW-DF2, so their agreement shows little, and RPBE has no dispersion, so it binds large fragments too weakly. A star marks what is adsorbed. Each fragment is alone in its cell on a clean face, where a film that grows is crowded and rough. Energies are electronic, with no zero-point energy unless they say so. The slab is Ni36Si72, with its lowest 54 atoms held, in a cell of 1.15 nm² by 30 Å, with a dipole correction. Its k-mesh is 2×2 shifted for structures and 3×3 shifted for energies, which are extrapolated from a Gaussian smearing of 0.2 eV. Each energy had a search for lower electronic states. rev-vdW-DF2's also tested for a magnet, and the other methods have spin only where it found one. Wavenumbers are with the slab held still, so by the reduced mass the stretch of a bond to one of its atoms is too low, by up to about half where that atom is much the lighter. Reactants and products are each at their lowest found, and apart, from runs that aren't among those timed here. For a metal complex that any cycle doses, a whole silane, H2, O2, O3 and N2O, that is only among the forms in which it lands from the gas. Free molecules and solids were relaxed in rev-vdW-DF2 too, in cells and meshes of their own, and each method has one cutoff for them and the slab. Atoms count as bonded within 1.22 times the sum of their covalent radii plus 0.1 Å, and hollows of different stacking aren't told apart.", "search": "The learned potential PET-MAD began 36 scans and 80 guesses with the bonds half made, and refined the lowest. Another learned potential climbed from 32 copies of the lowest tops. DFT tried 3 of the lowest paths, and a lower one may exist. Moves between sites and conformers are taken to be faster than the step. One calculator jumped between all these structures, which is the likely cause of any warning on its trajectory's energy.", "known_errors": ["Against 15 barriers of small molecules on Ru, Rh, Ir and NiAl, derived from measurements (three are those of functionals that match molecular beams, one of them RPBE), the mean absolute error was 0.41 eV (46% of the mean size) in rev-vdW-DF2, 0.50 (55%) in r²SCAN+rVV10, 0.35 (39%) in optB88-vdW and 0.16 (18%) in RPBE. On average rev-vdW-DF2 put the 7 from the gas 0.56 eV (77%) too low, the 5 splittings on the surface 0.29 eV (31%) too low and the 3 recombinations 0.28 eV (22%) too high. In rev-vdW-DF2, 29 differences between them of over 0.2 eV (0.87 on average) were 58% off, and 86% had the right sign. So rev-vdW-DF2 missed our pass mark (0.2 eV and 25%, with differences under 50% off and 85% right in sign). RPBE met it. Trends between faces are barely tested. No measured case had a halogen, a precursor or a large ligand, or was on Mo or a silicide.", "A random 162 steps were searched again on PET-MAD alone, about three times as hard and from another seed. In rev-vdW-DF2 its top was over 0.1 eV lower (about 14% of a typical barrier) in 24, and that much higher in 11. Only 10 of the lower ones were converged saddles that lead to the products, and those were at most 0.5 eV lower.", "As a test of the program alone, VASP made r²SCAN+rVV10 single points on the same structures for 1099 steps of smaller fragments without spin. Its barriers differed from our DFT code's by a mean 0.004 eV (0.6% of their mean size), and by at most 0.03."], "outcome": "On the lowest proposed path DFT couldn't converge this step's saddle, so the barrier is only an estimate, which may be too high or too low. The top is no stationary point: DFT relaxed it with its reacting coordinates held where PET-MAD's path was highest, and with springs on any other bond within the adsorbate that was about to part. Its distances from the slab were held too, as a first relaxation slid away from that point or was otherwise unsound. ", "reaction_energy_eV": {"rev-vdW-DF2": -1.41, "r²SCAN+rVV10": -1.57, "optB88-vdW": -1.39, "RPBE": -0.98, "range": "0.59 eV, 44% of their mean size (0.18 eV without RPBE)", "signs": "agree"}, "in_rev-vdW-DF2": {"apart": {"Si2Cl6*": "no bond to the slab", "SiCl3*": "Si to 1 Si"}, "at_the_top": {"bonds_to_the_slab_Å": {"Si2–Si(s)": [2.66]}, "own_bonds_Å": {"Cl1–Si2": 2.13, "Si2–Cl3": 2.12, "Si2–Cl4": 2.15, "Si2–Si5": 2.73, "Si5–Cl6": 2.05, "Si5–Cl7": 2.09, "Si5–Cl8": 2.09}, "bader_charge_e": -0.45, "bader_charges_e": {"Cl1": -0.71, "Si2": 1.85, "Cl3": -0.72, "Cl4": -0.71, "Si5": 1.99, "Cl6": -0.7, "Cl7": -0.73, "Cl8": -0.73}, "work_function_eV": {"clean": 4.74, "with_it": 5.67}, "largest_move_of_a_slab_atom_Å": 0.22, "wavenumbers_cm-1": "32i 18 30 33 36 46 54 65 79 109 121 124 152 165 181 211 229 243 356 419 434 458 505 553", "structure_Å": "Cl1 0.00 0.00 4.96; Si2 0.15 0.31 2.86; Cl3 1.81 -0.98 2.57; Cl4 -1.82 -0.48 2.54; Si5 1.24 2.75 3.45; Cl6 1.34 3.05 5.47; Cl7 0.11 4.36 2.75; Cl8 3.21 2.95 2.81; Si(s) 0.06 0.66 0.22"}}, "notes": ["Si2Cl6* is taken as it lands from the gas, with no full bond from its Si to the slab. A form with one may be much lower, and may be the one in which it lands on another face.", "In RPBE the reactant lies above the free molecule at this structure, so that method's rates here mean little."], "run_times": ["a search for a fragment's poses with the learned potential PET-MAD (116 atoms): 543 s on 16 vCPUs (Intel Xeon).", "a search for a step's saddles with the learned potential PET-MAD (116 atoms): 6,800 s on 16 vCPUs (AMD EPYC).", "rev-vdW-DF2 search for a saddle and its ends in our DFT code, with the learned potential PET-MAD choosing the steps (116 atoms): 10,779 s on 16 vCPUs (AMD EPYC).", "rev-vdW-DF2 relaxation of a slab in our DFT code (108 atoms): 33 s on 16 vCPUs (AMD EPYC).", "rev-vdW-DF2 single point on a slab in our DFT code, with a search for lower electronic states, 3 runs (108 to 116 atoms): 26 to 585 s each on 16 vCPUs (AMD EPYC).", "r²SCAN+rVV10 single point on a slab in our DFT code, with a search for lower electronic states, 2 runs (108 to 116 atoms): 154 to 202 s each on 16 vCPUs (AMD EPYC).", "optB88-vdW single point on a slab in our DFT code, with a search for lower electronic states, 2 runs (108 to 116 atoms): 47 to 56 s each on 16 vCPUs (AMD EPYC).", "RPBE single point on a slab in our DFT code, with a search for lower electronic states, 2 runs (108 to 116 atoms): 34 to 74 s each on 16 vCPUs (AMD EPYC, Intel Xeon).", "searches for saddles and their ends with a learned potential, and not DFT (116 atoms): 38 s on one shared H100.", "rev-vdW-DF2 relaxation of a held top in our DFT code, with the learned potential PET-MAD choosing the steps (116 atoms): 128 s on 16 vCPUs (AMD EPYC).", "rev-vdW-DF2 force constants of an adsorbate by finite differences in our DFT code, 2 runs (116 atoms): 388 to 394 s each on 16 vCPUs (AMD EPYC)."]}